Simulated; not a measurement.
{"formula": "Mg2Fe3Sn", "space_group": "R-3m", "property": "relaxed structure and formation energy", "method": {"name": "r²SCAN", "program": "dft", "known_error": "On magnetic metals in our tests, it missed measured formation enthalpies by 0.08 eV per atom and volumes by 2% on average. Its competing phases and elements may have used any of our builds. Put on one zero, their energies agreed within 0.13 meV per atom in nine of ten, but about one magnetic run in fifty ended in another state."}, "notes": ["The values with spin–orbit coupling rest on a further run, with no atom moved and the spins started along c. All the others leave it out.", "The hull is built from a list of measured and predicted phases of these elements, in the same method. Most of those were relaxed by a learned potential and then loosely by DFT, which in a few left the potential's cell as it was.", "In our tests the cohesive energies of 22 transition metals missed by 0.4 eV per atom on average, and a compound carries its elements' errors in proportion.", "The states at the Fermi level are averaged over about 0.1 eV.", "Our list of phases has no other structure of this formula, so none was compared.", "r²SCAN puts the magnetic metals Cr, Fe and Co too low in energy beside many of their compounds, so one that has been made can seem unstable, most of all where that element is among its competing phases. In our tests, the formation energies of CoSb, Co₂P, Zr₂Co, HfCo₂, FeGe, FeSi and Cr₃Si lay about 0.1 to 0.2 eV per atom above measured ones, but those of Pt's alloys with Cr or Fe (CrPt₃, FePt, FePt₃ and Fe₃Pt) lay about as far below. r²SCAN puts grey tin, the reference for Sn, about 0.1 eV per atom too far below white tin, the metal (against the real difference in Mehl et al., arXiv:2010.07168). So a metal's formation energy can be about 0.1 eV too high for each Sn atom, as our fit to measured intermetallics also finds, with a wide scatter. That changes its energy above the hull only where elemental Sn is a competing phase.", "r²SCAN can give a metal moments that are too large, or that the real one lacks, and can choose the wrong order."], "values": {"formation_energy_eV_per_atom": 0.099, "energy_above_hull_meV_per_atom": 230, "cohesive_energy_eV_per_atom": 3.35, "band_gap_eV": 0.0, "states_at_fermi_level_per_eV_per_atom": 0.71, "unenhanced_sommerfeld_coefficient_mJ_per_K2_per_mol_of_atoms": 1.66, "density_g_per_cm3": 5.62, "volume_Å3_per_atom": 16.5, "magnetic_order": "antiferromagnetic", "kind_of_order_is_decided_in_this_method": true, "net_moment_μB_per_formula_unit": 0.0, "formation_energy_with_spin_orbit_eV_per_atom": 0.099, "band_gap_with_spin_orbit_eV": 0.0, "states_at_fermi_level_with_spin_orbit_per_eV_per_atom": 0.71, "dimensions_of_bonding": 3, "is_polar": false, "nearest_neighbours_Å": {"Fe–Fe": 2.58, "Fe–Sn": 2.62, "Mg–Fe": 3.0}, "neighbours": {"Mg": "9 Fe (6 at 3.00 and 3 at 3.14 Å), 3 Sn at 3.04 Å and 4 Mg (1 at 3.07 and 3 at 3.22 Å)", "Fe": "4 Fe at 2.58 Å, 2 Sn at 2.62 Å and 6 Mg (4 at 3.00 and 2 at 3.14 Å) [icosahedron]", "Sn": "6 Fe at 2.62 Å and 6 Mg at 3.04 Å [icosahedron]"}, "lowest_mixture_of_other_formulas": [{"formula": "Mg2Sn", "space_group": "Fm-3m", "share_of_atoms": 0.5, "formation_energy_eV_per_atom": -0.26, "structure_is_from": "the Materials Project"}, {"formula": "Fe", "share_of_atoms": 0.5}], "energy_above_that_mixture_meV_per_atom": 230}, "structure": {"cell": {"a": 5.153, "c": 12.914}, "sites": [["Mg", "6c", 0, 0, 0.381], ["Fe", "9d", 0.5, 0, 0.5], ["Sn", "3a", 0, 0, 0]], "relaxed_in": "r²SCAN", "before_relaxation": {"source": "a guess, made by putting other elements into a structure that a learned potential had relaxed, and scaling its cell", "space_group": "R-3m", "cell": {"a": 5.289, "c": 11.897}, "sites": [["Mg", "6c", 0, 0, 0.3753], ["Fe", "9d", 0.5, 0, 0.5], ["Sn", "3a", 0, 0, 0]]}}, "notes_on_the_results": {"notes": ["DFT reaches this structure both by itself and after a learned potential has taken the relaxation's first steps. No distortion of lower symmetry was looked for, except any that an order of spins or orbitals brings, so the crystal may be unstable against one.", "The formation energy is relative to hcp Mg, ferromagnetic bcc Fe and grey Sn."]}, "run_times": {"relaxation_and_ground_state": ["The learned potential PET-OMat, first guess at the structure, which DFT may not use (6 atoms): 9 s on 4 vCPUs (AMD EPYC).", "r²SCAN single point, 11 runs: from 6 s (6 atoms, 98 k-points, spin-polarised) to 30 s (6 atoms, 7×7×7 k-mesh, spin-polarised, light settings) on 4 vCPUs (AMD EPYC), summing to 2.8 min.", "r²SCAN single point, 8 runs (12 atoms, spin-polarised): from 9 s (200 k-points, light settings) to 15 s (216 k-points, light settings) on 16 vCPUs (AMD EPYC), summing to 98 s.", "r²SCAN relaxation, 4 runs (spin-polarised): from 10 s (6 atoms, 432 k-points, 5 steps) to 22 s (12 atoms, 242 k-points, 6 steps) on 16 vCPUs (AMD EPYC), summing to 60 s.", "r²SCAN relaxation, 2 runs (6 atoms, spin-polarised): 13 s (162 k-points, 3 steps) and 14 s (175 k-points, 5 steps) on 4 vCPUs (AMD EPYC).", "r²SCAN single point, 3 runs (6 atoms, spin-polarised, light settings): from 21 s (7×7×7 k-mesh) to 23 s (400 k-points) on 4 vCPUs (AMD EPYC), summing to 66 s.", "r²SCAN single point with band energies (12 atoms, 500 k-points, bands at 150 k-points, spin-polarised): 22 s on 16 vCPUs (AMD EPYC).", "r²SCAN single point with density of states (12 atoms, 108 k-points, 864-point k-mesh for the density of states, spin-polarised): 17 s on 16 vCPUs (AMD EPYC).", "r²SCAN+SOC single point with density of states (12 atoms, 108 k-points, 864-point k-mesh for the density of states): 27 s on 16 vCPUs (AMD EPYC).", "Together these used 78 vCPU-minutes."]}}